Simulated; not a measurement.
{"formula": "YMnO4", "space_group": "I4_1/amd", "property": "electric field gradients and quadrupole couplings", "method": {"name": "r²SCAN+U (U = 1.7 eV on Mn)", "program": "dft", "known_error": "In our tests on 74 crystals, none a known magnet or with a U, 83 quadrupole couplings lay typically 10% from the measured ones, but small ones can be far off, and in four salts with nearly degenerate d orbitals Fe's Mössbauer splittings were mostly 1.6 to 3 times too large."}, "notes": ["The gradients are for atoms at rest. Vzz is the tensor's principal value of largest size. A coupling is the size of eQVzz/h, for the isotope's tabulated quadrupole moment Q (Stone, IAEA, INDC(NDS)-0833, 2021).", "The gradients are those of the magnetic state, whose order, uneven filling of the orbitals or slight distortion can give a site a gradient or an asymmetry that the structure's symmetry forbids. Where it makes a site's atoms differ, the largest is given. An NQR line leaves out the hyperfine field of that order, which would split it.", "The remaining notes are on the crystal's structure and ground state.", "In our tests on oxides, the gap in r²SCAN with a U missed measured ones by 0.5 eV on average, and was about as often too wide as too narrow.", "r²SCAN+U can choose the wrong magnetic order, or give one to a crystal that really has none."], "caution": "The crystal's structure or ground state is in some doubt; see the notes after the results.", "structure": {"origin_choice": 2, "cell": {"a": 7.105, "c": 6.214}, "sites": [["Y", "4a", 0, 0.75, 0.125], ["Mn", "4b", 0, 0.25, 0.375], ["O", "16h", 0, 0.069, 0.1993]], "relaxed_in": "r²SCAN+U (U = 1.7 eV on Mn)", "starting_structure": "a calculated one from the Alexandria database"}, "values": {"sites": {"Y": {"Vzz_1e21_V_per_m2": 0.45, "asymmetry": 0.0}, "Mn": {"Vzz_1e21_V_per_m2": -4.2, "asymmetry": 0.0, "Vzz_axis": "along c", "isotope": "55Mn", "quadrupole_coupling_size_MHz": 33.5, "highest_NQR_line_MHz": 10.1}, "O": {"Vzz_1e21_V_per_m2": 8.01, "asymmetry": 0.12, "isotope": "17O", "quadrupole_coupling_size_MHz": 4.96, "highest_NQR_line_MHz": 1.48}}}, "ground_state": {"method": "r²SCAN+U", "program": "dft", "energy_above_hull_meV_per_atom": 133, "magnetic_order": "antiferromagnetic"}, "notes_on_the_results": {"notes": ["By Löwdin's projections, Mn's d orbitals hold 5.06 electrons, and dxy + dx²−y² − (dxz + dyz)/2 − dz² is 0.00, with z along the axis of Vzz. These counts move charge from anions to cations, so they compare only between sites with like neighbours, and to about 0.03 electron. A positive imbalance makes Vzz more positive, but uneven p orbitals, which aren't counted, often outweigh it.", "The remaining notes are on the crystal's structure and ground state.", "In rougher runs, whose k-points may differ, another magnetic order lies only 1.4 meV per Mn above the one that is given, and has a gap in r²SCAN+U that is about 0.4 eV narrower.", "The electrons with a U may settle in several states, and this is the lowest that a search found in this cell."]}, "run_times": {"this_property": ["r²SCAN+U single point with electric field gradients (12 atoms, 256 k-points, spin-polarised): 45 s on 4 vCPUs (AMD EPYC).", "r²SCAN+U single point (12 atoms, 256 k-points, spin-polarised): 50 s on 4 vCPUs (AMD EPYC).", "Together these used 6.3 vCPU-minutes."]}}